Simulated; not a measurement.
{"material": "amorphous Ge₂₂In₉Te₆₉", "family": "selector and phase-change alloys", "design": {"base": "Te", "second": "Ge", "second_percent": 22, "third": "In", "third_percent": 9, "fourth": null, "fourth_percent": 0}, "nominal_atomic_percent": {"Ge": 22.0, "In": 9.0, "Te": 69.0}, "method": "One cell of this glass, which learned potentials quenched from the melt and DFT then relaxed. One cell's values scatter about the glass's. The melts were cooled under a load, which was chosen to bring six trial glasses near their measured densities. So fast a quench leaves more disorder than a real glass has, and the composition may really crystallise or unmix. VASP then calculated the cells in r²SCAN+rVV10 at one k-point, without spin. A cell counts as relaxed if no force is over 0.15 eV/Å. A learned potential proposes how the ions follow a strain or a field, and directions in which it slides are pinned. That can leave one cell's modulus a fifth too high. The moduli are Voigt's averages, an upper bound. Neighbours are counted within 0.4 Å of the sum of their covalent radii but not across four-membered rings, and their means are over the atoms. The mean bond length averages each kind of bond's median. The formation energy is from the elements' crystals and molecules, whose runs had their own cutoff and k-meshes, with no correction. The electrons' responses are plain r²SCAN's. The spectrum is of independent electrons on a finer mesh, with the empty bands raised by HSE06's shift. Tauc's line is fitted where α is 100,000 to 400,000 per cm. The index is at 1550 nm, from that spectrum alone. The index leaves out the defects' absorption, below the Tauc gap or under 0.25 eV in r²SCAN. A nearly gapless cell's index can be a fifth from the others'.", "check_against_measurements": {"summary": "Against measurements on chalcogenide films and glasses, this method's mean error, and its root-mean-square error in a change, were: density 3% low and 4% (32 cases, and 1 with no value); Young's modulus 14% low and 20% (32 cases); index 7% high and 11% (18 cases); dielectric constant κ 4% high and 24% (8 cases, and 2 with no value); Tauc gap 22% low and 29% (27 cases). Over amorphous materials of all sorts, they were 1% high and 2% for 50 bond lengths, and 1% high and 13% for 53 coordination numbers. Between like materials the Tauc gap did no better than predicting no change. There were too few cases to judge dielectric constant κ. No formation energy or thermal conductivity was compared.", "properties": {"density": {"bar": "met", "least_change_taken_as_resolved": "10%"}, "Young's modulus": {"bar": "missed, with an error in a change of 20%, against a bar of 13% and 44% for predicting no change", "least_change_taken_as_resolved": "22%"}, "refractive index": {"bar": "missed, with an error in a change of 11%, against a bar of 3.5% and 22% for predicting no change", "least_change_taken_as_resolved": "13%"}, "mean bond length": {"bar": "missed, with an error in a change of 2.7% among films, against a bar of 2% and 22% for predicting no change", "least_change_taken_as_resolved": "4%"}, "mean coordination number": {"bar": "missed, with an error in a change of 13% (15% among films), against a bar of 10% and 69% for predicting no change", "least_change_taken_as_resolved": "17%"}}, "failed": {"Tauc gap, between like materials": "an error in a change of 29%, against a bar of 9% and 24% for predicting no change"}}, "doubts": ["Its gap in r²SCAN is under 0.25 eV on the spectrum's finer mesh, and defect levels often inflate such a cell's ε∞, which here is 16.1."], "atoms_in_the_cell": {"Ge": 22, "In": 8, "Te": 68}, "density_g_per_cm3": 5.537, "youngs_modulus_gpa": 20.727, "mean_coordination": 2.755, "mean_bond_length_angstrom": 2.724, "formation_energy_ev_per_atom": -0.021, "static_dielectric_constant": 27.668, "refractive_index": 4.292, "tauc_gap_ev": 0.619, "bulk_modulus_gpa": 16.886, "shear_modulus_gpa": 8.0, "electronic_dielectric_constant": 16.061, "hse06_gap_between_levels_at_gamma_ev": 0.533, "failures": [], "structure_from_the_learned_potential": {"cubic_cell_side_angstrom": 14.845, "positions_angstrom": {"Ge": [[9.727, 4.639, 12.688], [13.353, 10.019, 0.463], [12.454, 3.791, 0.452], [8.985, 4.524, 6.456], [3.602, 12.663, 0.874], [3.672, 7.368, 10.765], [0.478, 13.105, 2.806], [6.569, 5.596, 3.694], [4.587, 3.607, 6.334], [14.269, 11.927, 10.709], [8.923, 14.376, 4.249], [10.304, 8.703, 12.437], [13.841, 14.551, 8.387], [13.585, 4.599, 11.65], [10.343, 13.021, 7.285], [0.523, 7.656, 2.45], [2.903, 9.975, 3.256], [9.234, 6.953, 5.869], [12.44, 5.103, 7.103], [0.855, 2.412, 6.416], [1.067, 5.495, 8.219], [11.162, 1.689, 7.174]], "In": [[5.419, 7.795, 7.268], [9.058, 1.136, 0.918], [2.586, 13.96, 9.478], [11.425, 12.295, 3.09], [11.62, 11.767, 10.756], [0.429, 0.856, 0.47], [7.531, 7.115, 10.499], [5.979, 14.553, 12.219]], "Te": [[5.621, 4.452, 1.567], [1.887, 9.314, 0.92], [4.747, 0.797, 9.914], [8.885, 7.948, 14.543], [4.58, 4.938, 11.09], [8.587, 7.184, 3.334], [8.063, 8.777, 7.326], [4.367, 0.885, 5.834], [14.816, 0.766, 3.237], [7.601, 11.969, 8.905], [2.572, 7.677, 8.379], [1.354, 14.488, 6.962], [12.388, 14.321, 6.022], [0.674, 12.882, 0.205], [6.179, 10.401, 13.996], [9.33, 14.366, 13.543], [10.962, 14.455, 9.778], [4.474, 6.696, 4.805], [6.086, 12.78, 6.681], [14.523, 11.14, 8.201], [2.741, 1.634, 14.028], [2.789, 11.113, 9.397], [0.274, 14.401, 11.097], [3.018, 2.744, 4.304], [6.28, 5.358, 8.689], [4.188, 0.433, 1.236], [11.077, 0.282, 2.892], [6.341, 11.581, 1.686], [1.239, 10.68, 12.06], [2.891, 12.549, 3.727], [4.194, 10.708, 6.855], [13.829, 6.31, 9.645], [0.953, 3.273, 11.644], [11.727, 7.491, 6.004], [2.539, 4.989, 13.381], [2.46, 3.292, 8.408], [1.706, 7.592, 12.451], [5.467, 9.385, 3.297], [7.004, 0.268, 2.684], [1.352, 5.226, 1.931], [8.463, 0.531, 6.578], [9.212, 11.807, 4.753], [7.232, 3.372, 4.878], [4.489, 12.309, 12.894], [11.09, 3.54, 5.142], [11.647, 2.92, 11.167], [0.074, 5.37, 5.818], [7.941, 2.902, 11.406], [8.003, 14.575, 9.976], [10.752, 10.957, 0.643], [10.318, 6.909, 10.547], [9.164, 10.948, 11.74], [9.826, 3.884, 0.739], [12.862, 9.146, 12.687], [6.627, 1.952, 13.738], [1.377, 8.527, 4.821], [4.011, 6.584, 0.816], [13.02, 5.939, 13.85], [7.272, 6.116, 13.241], [9.943, 3.865, 8.889], [13.67, 4.078, 2.763], [13.875, 11.271, 3.883], [13.617, 2.411, 8.359], [12.81, 7.819, 1.969], [11.727, 13.182, 14.094], [11.71, 10.689, 8.05], [5.585, 9.151, 10.691], [12.909, 1.558, 14.055]]}}, "structure_relaxed_by_dft": {"cubic_cell_side_angstrom": 14.973, "positions_angstrom": {"Ge": [[9.899, 4.316, 12.923], [13.514, 10.042, 0.624], [12.61, 3.718, 0.416], [9.143, 4.643, 6.363], [3.581, 12.706, 0.926], [3.844, 7.374, 10.877], [0.495, 13.186, 2.835], [6.651, 5.731, 3.717], [4.59, 3.698, 6.452], [14.157, 11.883, 10.646], [8.96, 14.542, 4.354], [10.532, 8.806, 12.513], [14.253, 0.107, 8.2], [13.798, 4.74, 11.698], [10.314, 13.228, 7.46], [0.558, 7.661, 2.472], [2.938, 10.051, 3.349], [9.352, 7.08, 5.893], [12.597, 5.237, 7.105], [0.917, 2.638, 6.246], [1.165, 5.644, 8.262], [11.078, 1.863, 7.269]], "In": [[5.491, 7.909, 7.259], [9.069, 1.031, 1.021], [2.537, 14.061, 9.487], [11.479, 12.359, 3.146], [11.492, 11.952, 10.649], [0.334, 0.797, 0.432], [7.817, 7.18, 10.427], [5.755, 14.541, 12.393]], "Te": [[5.782, 4.589, 1.552], [1.923, 9.411, 1.002], [4.665, 0.781, 10.083], [8.999, 8.01, 14.541], [4.666, 4.915, 11.108], [8.729, 7.267, 3.366], [8.158, 8.829, 7.423], [4.518, 0.984, 5.868], [14.899, 0.722, 3.217], [7.585, 12.128, 8.972], [2.741, 7.793, 8.465], [1.559, 14.854, 6.887], [12.512, 14.49, 6.319], [0.699, 12.943, 0.23], [6.236, 10.465, 14.232], [9.356, 14.193, 13.942], [10.775, 14.688, 10.028], [4.549, 6.797, 4.813], [6.088, 12.821, 6.713], [14.567, 11.11, 8.169], [2.649, 1.587, 14.059], [2.689, 11.226, 9.552], [14.853, 14.505, 10.759], [3.034, 2.767, 4.355], [6.36, 5.399, 8.776], [4.163, 0.402, 1.125], [11.169, 0.232, 3.067], [6.376, 11.737, 1.748], [1.139, 11.018, 12.087], [2.877, 12.641, 3.831], [4.201, 10.793, 6.929], [14.132, 6.525, 9.76], [0.971, 3.312, 11.796], [11.873, 7.585, 6.035], [2.614, 5.032, 13.512], [2.4, 3.325, 8.409], [1.865, 7.569, 12.556], [5.511, 9.504, 3.349], [7.02, 0.311, 2.842], [1.424, 5.226, 1.924], [8.583, 0.687, 6.668], [9.294, 11.986, 4.933], [7.274, 3.514, 4.923], [4.376, 12.219, 13.099], [11.27, 3.614, 5.158], [12.041, 2.97, 10.877], [0.082, 5.557, 5.873], [8.0, 2.659, 11.764], [7.88, 14.735, 10.199], [10.864, 10.872, 0.763], [10.604, 7.156, 10.544], [9.249, 11.002, 11.894], [9.928, 3.808, 0.732], [13.075, 9.232, 12.9], [6.534, 1.723, 14.008], [1.383, 8.559, 4.878], [4.033, 6.653, 0.893], [13.108, 5.938, 13.956], [7.718, 5.944, 13.2], [9.748, 3.934, 8.799], [13.841, 3.985, 2.705], [13.96, 11.375, 3.906], [13.642, 2.682, 8.505], [12.975, 7.779, 1.989], [11.844, 13.235, 14.503], [11.728, 10.842, 7.994], [5.793, 9.13, 10.857], [12.964, 1.491, 14.077]]}}, "run_times": ["melt and quench on a learned NEP in LAMMPS, and an anneal on PET-MAD-S 1.6, 6 runs (98 to 102 atoms): 950 to 1,117 s each on 4 vCPUs (AMD EPYC).", "r²SCAN+rVV10 relaxation in VASP, 6 runs (98 to 102 atoms): 732 to 1,749 s each on 16 vCPUs (AMD EPYC, Intel Xeon).", "r²SCAN response to a field in VASP, 4 runs (98 to 102 atoms): 2,904 to 11,103 s each on 16 vCPUs (AMD EPYC).", "r²SCAN+rVV10 force constants in VASP, 3 runs (98 to 102 atoms): 479 to 725 s each on 16 vCPUs (AMD EPYC, Intel Xeon).", "r²SCAN+rVV10 elastic constants in VASP, 6 runs (98 to 102 atoms): 1,163 to 2,009 s each on 16 vCPUs (AMD EPYC, Intel Xeon).", "HSE06 levels in VASP, 4 runs (98 to 102 atoms): 247 to 376 s each on 16 vCPUs (AMD EPYC).", "r²SCAN optical spectrum in VASP, 4 runs (98 to 102 atoms): 453 to 847 s each on 16 vCPUs (AMD EPYC)."]}